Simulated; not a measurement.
{"formula": "Fe2HfF8", "space_group": "I-42m", "property": "magnetic ordering temperature, exchange couplings and magnons", "method": {"name": "r²SCAN+U (U = 2.5 eV on Fe) fit to collinear orders' energies, with a classical Monte Carlo", "program": "The DFT code and UppASD 6.0.2", "known_error": "On oxides and fluorides with a U it was mostly too low, and came within a quarter of the measured ordering temperature for 7 of 9 in our first test but only 1 of 11 in a second, where it gave 0.1 to 2 times the measured one, and it was far too high for a ferromagnetic iodide."}, "notes": ["These values belong to the calculated collinear order, which may well not be the real one, and another order would have others.", "The couplings are from the energies of collinear orders, with the relaxed crystal held. 15 runs were made, in cells of up to 22 atoms. The k-meshes have 48 to 75 points.", "The model leaves out anisotropy, which can hold a collinear order against a small gain.", "The Curie–Weiss temperature is much rougher than an ordering temperature, and can have the wrong sign where couplings compete.", "A coupling's neighbours are the number of such pairs that an atom of its first site has, on average.", "With the same couplings, quantum spins S would have mean-field and Curie–Weiss temperatures (S + 1)/S times as large as these classical ones.", "With a U the couplings and magnons may still be too strong. Classical spins order too low, which can hide that in the temperature.", "The values leave out spin–orbit coupling.", "The remaining notes are on the crystal's structure and ground state.", "In our tests on five chlorides and bromides, the gap in r²SCAN with a U was up to 1.5 eV too narrow. We have tested no fluoride, whose gap may be several eV too narrow.", "r²SCAN+U can choose the wrong magnetic order, or give one to a crystal that really has none."], "caution": "Some of these results are doubtful; see the notes after them.", "structure": {"cell": {"a": 4.954, "c": 10.591}, "sites": [["Fe", "4e", 0, 0, 0.3236], ["Hf", "2a", 0, 0, 0], ["F", "8i", 0.186, 0.186, 0.1694], ["F", "8i", 0.2294, 0.2294, 0.4363]], "relaxed_in": "r²SCAN+U (U = 2.5 eV on Fe)", "starting_structure": "a calculated one from the Open Quantum Materials Database"}, "values": {"neel_temperature_K": null, "mean_field_temperature_K": null, "curie_weiss_temperature_K": -21, "model_keeps_the_order": false, "magnon_bandwidth_meV": null, "mean_spins_with_what_they_induce_μB": {"Fe": 4.0}, "chief_couplings": [{"pair": "Fe–Fe", "distance_Å": 3.74, "neighbours": 1, "spins": "opposed", "J_meV": -0.02}, {"pair": "Fe–Fe", "distance_Å": 3.83, "neighbours": 4, "spins": "opposed", "J_meV": -1.17}, {"pair": "Fe–Fe", "distance_Å": 4.95, "neighbours": 4, "spins": "parallel", "J_meV": -0.02}, {"pair": "Fe–Fe", "distance_Å": 6.21, "neighbours": 4, "spins": "opposed", "J_meV": 0.0}, {"pair": "Fe–Fe", "distance_Å": 6.35, "neighbours": 4, "spins": "parallel", "J_meV": -0.04}, {"pair": "Fe–Fe", "distance_Å": 6.35, "neighbours": 4, "spins": "parallel", "J_meV": 0.0}, {"pair": "Fe–Fe", "distance_Å": 6.85, "neighbours": 1, "spins": "opposed", "J_meV": 0.02}, {"pair": "Fe–Fe", "distance_Å": 7.01, "neighbours": 2, "spins": "parallel", "J_meV": -0.21}]}, "ground_state": {"method": "r²SCAN+U", "program": "dft", "energy_above_hull_meV_per_atom": 9, "magnetic_order": "antiferromagnetic"}, "notes_on_the_results": {"notes": ["They are fitted to E = −Σ J e·e over pairs of unit vectors, so a positive J favours parallel spins. There are 8 couplings, out to 7.0 Å, which take in those of longer bonds. The fit has no separate term for one bond within that reach, at 7.01 Å, so its coupling is either missing or taken in by others. The fit misses the energies by 0.00 meV per spin, where those energies span 4.8 meV per spin. One of the orders lies 0.15 meV per spin below the calculated order.", "All of one atom's couplings add up to: Fe +4.06 meV. In such a sum each counts as positive where it favours this order. In the model, parallel spins lie 4.7 meV per spin above this order, with the structure held.", "Cooled in UppASD, the model ends in another collinear order, 0.15 meV per spin below this order. That gain is 6.7% of the cooled state's energy. In that state the Fe–Fe pairs at 6.35 Å that are parallel in this order have a mean cosine of −1.00, and the Fe–Fe pairs at 6.85 Å that are opposed in this order have a mean cosine of +1.00.", "In a classical Monte Carlo (UppASD) the cooled state orders at 8.8 K, against 17 K in mean field. Since that state isn't the collinear order that was calculated, neither of its temperatures is given as a value.", "The remaining notes are on the crystal's structure and ground state.", "The crystal's relaxation began in space group I-4 with 11 atoms in the primitive cell, and ended within 0.03 Å of the higher symmetry of space group I-42m."]}, "run_times": {"this_property": ["r²SCAN+U single point, 11 runs (spin-polarised): from 13 s (11 atoms, 75 k-points) to 37 s (22 atoms, 48 k-points) on 4 vCPUs (AMD EPYC), summing to 4.9 min.", "r²SCAN+U single point, 4 runs (22 atoms, 50 k-points, spin-polarised): 15 to 27 s each on 16 vCPUs (AMD EPYC), summing to 75 s.", "UppASD, classical Heisenberg Monte Carlo temperature scan with the model's ground state (2 spins and 24 couplings per cell, supercells of some thousands of spins): 31 s on 16 vCPUs (AMD EPYC).", "Together these used 48 vCPU-minutes."]}}